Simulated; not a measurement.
{"formula": "Cs2NaHoCl6", "space_group": "Fm-3m", "property": "Seebeck coefficient against doping and temperature", "of": {"carriers": "holes"}, "method": {"name": "Boltzmann equation at a constant relaxation time, on HSE06's bands without spin–orbit coupling, as our own script fitted them to its levels and r²SCAN's", "program": "Our DFT code and BoltzTraP2 26.3.1", "known_error": "In our only tests with gaps over 1 eV in r²SCAN, on three oxides and TiCoSb, whose gaps reach 2.2 eV, it fell short of all 14 measured coefficients, typically by a third. Those tests were with spin–orbit coupling."}, "notes": ["BoltzTraP2 interpolated the bands from 45 k-points that symmetry leaves distinct, and misses further points near the edges by about 2 meV.", "Each mass is that of one parabolic band with as many holes and the same conductivity or Seebeck coefficient.", "While one sign of carrier conducts, the coefficient depends on how the relaxation time changes with energy, and not on its length. The second set of values has scattering in proportion to the density of states, which in doped crystals missed measurements by more, nearly always falling short, and sometimes had the wrong sign.", "Doping only moves the Fermi level in the static crystal's bands, which is crude at 10²¹ per cm³. Phonon drag and polarons are left out, and whether the crystal can be so doped or so heated isn't calculated.", "The remaining notes are on the crystal's structure and ground state.", "Ho is calculated as trivalent, with its 4f electrons held in the core, so their moment and levels are left out. Its PAW file is pslibrary's, regenerated with an added f projector that was set by agreement with VASP.", "The gap in r²SCAN+rVV10 is usually too narrow, but the 4f levels that are left out, above all Pr's and Tb's, can really lie inside a wide gap, and make the real one narrower still."], "caution": "Some of these results are doubtful; see the notes after them.", "values": {"net_doping_per_cm3": [1e+18, 1e+19, 1e+20, 1e+21], "seebeck_coefficient_microvolt_per_K": {"300 K": [743, 545, 347, 152], "600 K": [801, 603, 404, 206], "900 K": [838, 640, 441, 244]}, "seebeck_coefficient_with_scattering_by_density_of_states_microvolt_per_K": {"300 K": [726, 528, 331, 141], "600 K": [782, 584, 385, 186], "900 K": [812, 613, 415, 216]}, "conductivity_over_relaxation_time_1e18_per_ohm_m_s": {"300 K": [0.012, 0.12, 1.2, 12], "600 K": [0.011, 0.11, 1.1, 10], "900 K": [0.0092, 0.092, 0.91, 8.8]}, "fermi_level_below_the_valence_band_top_eV": {"300 K": [-0.17, -0.11, -0.05, 0.03], "600 K": [-0.38, -0.26, -0.14, -0.01], "900 K": [-0.61, -0.43, -0.25, -0.06]}, "conductivity_mass_in_electron_masses": {"300 K": [2.3, 2.3, 2.3, 2.4], "600 K": [2.6, 2.6, 2.6, 2.7], "900 K": [3.1, 3.1, 3.1, 3.2]}, "seebeck_mass_in_electron_masses": {"300 K": [6.9, 6.9, 6.9, 6.2], "600 K": [5.4, 5.4, 5.4, 5.1], "900 K": [4.8, 4.8, 4.8, 4.6]}, "highest_power_factor_over_relaxation_time_1e10_W_per_m_K2_s": {"300 K": 28, "600 K": 44, "900 K": 52}, "doping_at_that_power_factor_per_cm3": {"300 K": 8e+20, "600 K": 1e+21, "900 K": 1e+21}, "seebeck_coefficient_at_that_power_factor_microvolt_per_K": {"300 K": 170, "600 K": 206, "900 K": 244}, "gap_of_these_bands_eV": 6.66}, "structure": {"cell": {"a": 10.611}, "sites": [["Cs", "8c", 0.25, 0.25, 0.25], ["Na", "4a", 0, 0, 0], ["Ho", "4b", 0.5, 0.5, 0.5], ["Cl", "24e", 0.2548, 0, 0]], "relaxed_in": "r²SCAN+rVV10", "starting_structure": "a calculated one from the Materials Project"}, "ground_state": {"method": "r²SCAN+rVV10", "program": "our DFT code", "energy_above_hull_meV_per_atom": 0, "magnetic_order_without_4f_moments": "none"}, "notes_on_the_results": {"notes": ["The bands are r²SCAN's, corrected by a fit to HSE06's own levels at 42 k-points. Near the edges the fit misses a point that is left out of it by about 2 meV, on average.", "The bands have a gap of 6.66 eV, against a gap of 5.79 eV in r²SCAN. The 4f electrons of Ho are held in the core. That leaves out their moments, which would scatter the carriers, and their levels, which may lie in the gap and trap them.", "Within 0.3 eV of their top, the valence bands have maxima at Γ (one valley, shared by 3 bands) and at Γ (one valley, shared by 3 bands, 0.20 eV lower).", "These bands leave out spin–orbit coupling, which our DFT code can't give with the PAW files that we made to hold 4f in the core. It would change the coefficient wherever it splits or moves a band's edge, and may well split the holes', which several bands share. In VASP's r²SCAN, the bands have a gap of 5.73 eV with it, and a gap of 5.82 eV without.", "The highest power factor is sought among the dopings of 10¹⁷ to 10²¹ per cm³ that give the coefficient the carriers' own sign, and leave the Fermi level within 0.5 eV of the gap. At 600 and 900 K it is still rising at one of those limits."]}, "run_times": {"this_property": ["Our DFT code, r²SCAN single point, 2 runs (10 atoms): 7 s (3×3×3 k-mesh) and 8 s (5×5×5 k-mesh) on 4 vCPUs (Intel Xeon).", "Our DFT code, r²SCAN single point with band energies, 6 runs (10 atoms, 3×3×3 k-mesh): from 6 s (bands at 3 k-points) to 33 s (bands at 51 k-points) on 4 vCPUs (Intel Xeon), summing to 87 s.", "Gaussian-process model of a hybrid's correction to the bands, 3 runs: 1 to 2 s each on 4 vCPUs (AMD EPYC), summing to 4 s.", "Our DFT code, HSE06 single point with band energies, 2 runs (10 atoms, 16 k-points, light settings): 66 s (bands at 11 k-points) and 1.8 min (bands at 28 k-points) on 16 vCPUs (Intel Xeon).", "BoltzTraP2, band interpolation and Boltzmann transport (10 atoms, 17 bands, 45 irreducible k-points): 6 s on 4 vCPUs (AMD EPYC).", "BoltzTraP2, band interpolation and search for valleys (10 atoms, 17 bands, 45 irreducible k-points): 2 s on 4 vCPUs (AMD EPYC).", "Together these used 54 vCPU-minutes."]}}